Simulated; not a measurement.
{"formula": "CrWO4", "space_group": "Pc", "property": "relaxed structure and formation energy", "method": {"name": "r²SCAN+U (U = 1 eV on Cr and 3 eV on W)", "program": "our DFT code", "known_error": "On oxides and halides with a U in our tests, it missed measured formation enthalpies by 0.03 eV per atom and volumes by 1% on average. Its competing phases and elements may have used any of our builds. Put on one zero, their energies agreed within 0.13 meV per atom in nine of ten, but about one magnetic run in fifty ended in another state."}, "notes": ["A learned potential took the relaxation's first steps, and DFT finished it. No distortion of lower symmetry was looked for, except any that an order of spins or orbitals brings, so the crystal may be unstable against one.", "The values with spin–orbit coupling rest on a further run, with no atom moved and the spins started along c. All the others leave it out.", "The hull is built from a list of measured and predicted phases of these elements, in the same method. Most of those were relaxed by a learned potential and then loosely by DFT, which in a few left the potential's cell as it was.", "The energies of the metals with a U, and of O₂, F₂ and Cl₂, each have a shift that is fitted to measured formation enthalpies.", "A label such as O1 counts that element's sites, in the structure's order.", "The formation energy is relative to Cr's fitted energy, W's fitted energy and O₂'s fitted energy.", "The formation energy isn't corrected for spin–orbit coupling.", "The gap in r²SCAN+U may be too narrow, but a U on Mo or W can also open a gap in a crystal that is really a metal.", "The magnetic orders were compared without spin–orbit coupling, which is strong on W, and can change which is lowest.", "r²SCAN+U can choose the wrong magnetic order, or give one to a crystal that really has none.", "With a U, an order of the d orbitals can distort a crystal far more than it really does."], "caution": "Some of these results are doubtful; see the notes after them.", "structure": {"cell": {"a": 4.561, "b": 5.525, "c": 5.056, "beta": 90.84}, "sites": [["Cr", "2a", 0, 0.1465, 0], ["W", "2a", 0.4986, 0.3367, 0.5098], ["O", "2a", 0.2241, 0.1181, 0.3355], ["O", "2a", 0.2654, 0.3849, 0.8318], ["O", "2a", 0.7191, 0.38, 0.1716], ["O", "2a", 0.767, 0.1234, 0.6585]], "relaxed_in": "r²SCAN+U (U = 1 eV on Cr and 3 eV on W)", "before_relaxation": {"source": "a calculated one from the Open Quantum Materials Database", "space_group": "P2/c", "cell": {"a": 4.753, "b": 5.768, "c": 4.979, "beta": 91.76}, "sites": [["Cr", "2e", 0, 0.1656, 0.25], ["W", "2f", 0.5, 0.6746, 0.25], ["O", "4g", 0.242, 0.1285, 0.591], ["O", "4g", 0.2846, 0.3942, 0.0612]]}}, "values": {"formation_energy_eV_per_atom": -2.215, "energy_above_hull_meV_per_atom": 47, "band_gap_eV": 0.64, "gap_is_direct": false, "least_direct_gap_eV": 0.8, "density_g_per_cm3": 7.82, "volume_Å3_per_atom": 10.62, "magnetic_order": "ferromagnetic", "kind_of_order_is_decided_in_this_method": false, "net_moment_μB_per_formula_unit": 4.0, "band_gap_with_spin_orbit_eV": 0.66, "dimensions_of_bonding": 3, "is_polar": false, "nearest_neighbours_Å": {"W–O": 1.85, "Cr–O": 1.97}, "neighbours": {"Cr": "6 O at 1.97 to 2.02 Å [CrO₆ octahedron, angles 82 to 99°]", "W": "6 O at 1.85 to 2.07 Å [WO₆ octahedron, uneven bonds, angles 79 to 102°]", "O1": "1 W at 1.94 Å and 2 Cr at 1.97 Å", "O2": "2 W at 1.98 and 2.07 Å and 1 Cr at 1.99 Å", "O3": "2 W at 2.01 and 2.03 Å and 1 Cr at 2.02 Å", "O4": "1 W at 1.85 Å and 2 Cr at 2.01 and 2.02 Å"}, "shortest_distances_of_other_pairs_Å": {"Cr–Cr": 3.0, "W–W": 3.11, "Cr–W": 3.51}, "lowest_mixture_of_other_formulas": [{"formula": "Cr2WO6", "space_group": "P4_2/mnm", "share_of_atoms": 0.75, "formation_energy_eV_per_atom": -2.315, "structure_is_from": "the Materials Project"}, {"formula": "WO2", "space_group": "P4_2/mnm", "share_of_atoms": 0.25, "formation_energy_eV_per_atom": -1.988, "structure_is_from": "the Materials Project"}], "energy_above_that_mixture_meV_per_atom": 19}, "repeats": [{"of": "relaxation and ground state", "report": ["VASP relaxed CrWO₄ again in r²SCAN+U, from our DFT code's structure and magnetic order, with VASP's own PAW files. Our DFT code's values are in brackets.", "It has space group Pc (within 0.1 Å of space group P2/c), with a = 4.568 Å (4.561 Å), b = 5.536 Å (5.525 Å), c = 5.063 Å (5.056 Å), β = 90.87° (90.84°), and no atom shifted by more than 0.013 Å within the cell.", "Formation energy: −2.218 eV per atom (−2.215).", "Volume: 10.67 Å³ per atom (10.62).", "Gap: 0.61 eV (0.64).", "Net moment: 4.00 μB per formula unit (4.00).", "Largest site moment: 2.52 μB (2.51).", "VASP's U acts within its atomic spheres, on other orbitals than our DFT code's, so the codes differ more than they would without a U. VASP's fitted energies for Cr, W and O were matched to our DFT code's results, so the formation energies agree partly by construction.", "In the repeat of the ground state's state, each element's largest moment in μB is Cr 2.52 (2.51) and W 0.44 (0.43).", "The repeat ended in the magnetic order that it was started in.", "VASP can't search for the lowest filling of the d orbitals, so it was started from the one that our DFT code found, and kept that. Started from free atoms instead, it finds the same filling."], "run_times": {"this_calculation": ["The learned potential PET-OMat, finite-difference Hessian to precondition DFT's relaxation (12 atoms): 14 s on 4 vCPUs (Intel Xeon)."]}}], "notes_on_the_results": {"notes": ["The crystal's structure is within 0.1 Å of space group P2/c.", "The crystal's relaxation began in space group P2/c with 12 atoms in the primitive cell, and didn't keep that symmetry.", "Through its 6 O, Cr shares edges with 2 Cr, and corners with 8 W. Through its 6 O, W shares edges with 2 W, and corners with 8 Cr.", "The crystal lies 47 meV per atom above another structure of this formula, one from the Materials Project in space group Cmmm. That structure has a formation energy of −2.262 eV per atom and 10.7 Å³ per atom, and is listed with 6 atoms in its primitive cell. On its own mesh of k-points, that structure's gap is 0.8 eV in r²SCAN+U (a full calculation may find another magnetic order, and a gap that differs by about 1 eV).", "The magnetic order is undecided, since the lowest states are too close to rank with confidence.", "The gap depends on the order: in r²SCAN+U and on the same k-points, another state, with opposed spins and no net moment, has a gap that is 0.67 eV wider.", "Occupations of the d shells' natural orbitals, out of 1 for each spin, with U = 1 eV on Cr and 3 eV on W: Cr, majority 0.98 × 2, 0.97, 0.34, 0.32 and minority 0.22, 0.21, 0.08 × 2, 0.07; W, majority 0.93, 0.38, 0.36, 0.35, 0.30 and minority 0.35 × 2, 0.26, 0.23, 0.18.", "The electrons with a U may settle in several states, and this is the lowest that a search found in this cell. The orbitals with a U have less symmetry than the starting structure, and the atoms were free to follow.", "The band gap is indirect, from the zone-boundary point k = (0, 0.5, 0) to a point near k = (0.29, 0, −0.26). Both edges of the gap belong to the majority spin. The least direct gap within one spin lies at a point near k = (0.26, 0, −0.25). Here k is in the reciprocal axes of the conventional cell.", "A U works against bonds between atoms of Mo or W, and favours moments in their place. In our tests the U stretched the Mo–Mo pairs of four halides 0.6 to 0.7 Å beyond their measured lengths, which r²SCAN alone missed by 0.2 to 0.3. It stretched two other crystals' by 0.2, and left several as they were. In this crystal, atoms of Mo or W have moments, and their polyhedra share edges or faces. Not all such neighbours really bond. But if these do, their moments, their couplings and the gap may be false, and a form with shorter bonds may be more stable. An oxide may also seem much more stable than it is: of 36 with such moments, the U lowered the energy above the hull in 28, and by over 100 meV per atom in 11."]}, "run_times": {"relaxation_and_ground_state": ["The learned potential PET-OMat, first guess at the structure, which DFT may not use (12 atoms): 8 s on 4 vCPUs (Intel Xeon).", "Our DFT code, r²SCAN+U single point, 13 runs (12 atoms): from 13 s (72 k-points, spin-polarised) to 71 s (144 k-points, spin-polarised, light settings) on 4 vCPUs (Intel Xeon), summing to 9.1 min.", "Our DFT code, r²SCAN+U single point, 24 runs (spin-polarised): from 11 s (24 atoms, 80 k-points, light settings) to 48 s (48 atoms, 36 k-points, light settings) on 16 vCPUs, summing to 9.8 min.", "Our DFT code, r²SCAN+U search for the lowest filling of the orbitals, 3 runs (12 atoms, 24 k-points, spin-polarised, light settings): 40 s to 5.9 min each on 4 vCPUs (Intel Xeon), summing to 8.4 min.", "Our DFT code, r²SCAN+U relaxation, 7 runs (spin-polarised): from 15 s (12 atoms, 144 k-points, 2 steps) to 40 s (12 atoms, 336 k-points, 2 steps) on 16 vCPUs, summing to 3.3 min.", "Our DFT code, r²SCAN+U single point with band energies, 3 runs (12 atoms, 336 k-points, spin-polarised): from 12 s (bands at 10 k-points) to 23 s (bands at 35 k-points) on 16 vCPUs, summing to 58 s.", "Our DFT code, r²SCAN+U single point with band energies (12 atoms, 96 k-points, bands at 23 k-points, spin-polarised): 67 s on 4 vCPUs (Intel Xeon).", "Our DFT code, r²SCAN+U+SOC single point with band energies (12 atoms, 96 k-points, bands at 23 k-points): 22 s on 16 vCPUs (AMD EPYC).", "Together these used 5.1 vCPU-hours."]}}